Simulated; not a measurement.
{"formula": "Sr2InSn", "space_group": "P2_1/m", "property": "plasma frequency and Fermi velocity", "method": {"name": "r²SCAN", "program": "The DFT code and BoltzTraP2 26.3.1", "known_error": "In our tests on 28 metals, its plasma frequencies missed the measured ones by 13% in the median and were mostly too high, most of all in the magnets Fe and FeSn, at 1.7 and 2.6 times the measured."}, "notes": ["BoltzTraP2 interpolated the bands from 533 irreducible k-points. The sums over the Fermi surface are at 300 K, without spin–orbit coupling. The plasma frequency is Drude's, unscreened. All electrons are taken to have one mean free path λ, which isn't calculated. Correlations that make electrons heavier are left out."], "values": {"plasma_frequency_eV": 2.07, "rms_fermi_velocity_1e5_m_per_s": 3.64, "resistivity_times_mean_free_path_1e-16_ohm_m2": 44.6, "lowest_plasma_frequency_eV": 1.06, "highest_plasma_frequency_eV": 2.82, "resistivity_times_mean_free_path_along_best_axis_1e-16_ohm_m2": 26.3, "resistivity_times_mean_free_path_along_worst_axis_1e-16_ohm_m2": 132}, "structure": {"cell": {"a": 6.638, "b": 4.674, "c": 9.649, "beta": 107.77}, "sites": [["Sr", "2e", 0.2044, 0.25, 0.4285], ["Sr", "2e", 0.7123, 0.25, 0.9327], ["In", "2e", 0.6341, 0.25, 0.2875], ["Sn", "2e", 0.1438, 0.25, 0.7864]], "relaxed_in": "r²SCAN", "starting_structure": "a calculated one from the Alexandria database"}, "ground_state": {"method": "r²SCAN", "program": "dft", "energy_above_hull_meV_per_atom": 11, "magnetic_order": "none"}, "notes_on_the_results": {"notes": ["The plasma frequency is 2.82 eV at 18° from the normal to the ab plane, 1.96 along b and 1.06 at 18° from a, with a root mean square of 2.07. On their own k-mesh, these sums have 0.44 states per eV and atom at the Fermi level.", "The resistivity times λ is 26.3 × 10⁻¹⁶ Ω m² at 18° from the normal to the ab plane, 46.3 along b and 132 at 18° from a, with a harmonic mean of 44.6."]}, "run_times": {"this_property": ["r²SCAN single point with band energies, 5 runs (8 atoms, 168 k-points): from 10 s (bands at 78 k-points) to 21 s (bands at 320 k-points) on 16 vCPUs (AMD EPYC), summing to 77 s.", "BoltzTraP2, band interpolation and Boltzmann transport, 3 runs (8 atoms): from 2 s (4 bands, 78 irreducible k-points) to 4 s (5 bands, 533 irreducible k-points) on 4 vCPUs (AMD EPYC), summing to 9 s.", "Together these used 21 vCPU-minutes."]}}